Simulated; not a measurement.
{"formula": "Ba3Sr3AgIn2", "space_group": "P-62m", "property": "magnetic ground state among collinear orders", "method": {"name": "r²SCAN", "program": "dft", "known_error": "On metals with no moment on V to Ni or in an f shell in our tests, it told rightly whether a magnet has a net moment or is an antiferromagnet in 4 of 7, gave moments to 7 of 18 that have no magnetic order, and made weak magnets' moments several times too large. Its competing phases and elements may have used any of our builds. Put on one zero, their energies agreed within 0.13 meV per atom in nine of ten, but about one magnetic run in fifty ended in another state."}, "notes": ["The moments are spins alone, and a site's is that within a sphere whose radius is about 0.4 of its atom's shortest bond.", "r²SCAN can give a metal moments that are too large, or that the real one lacks, and can choose the wrong order."], "caution": "Some of these results are doubtful; see the notes after them.", "structure": {"cell": {"a": 9.726, "c": 4.616}, "sites": [["Ba", "3f", 0.2533, 0, 0], ["Sr", "3g", 0.585, 0, 0.5], ["Ag", "1b", 0, 0, 0.5], ["In", "2c", "1/3", "2/3", 0]], "relaxed_in": "r²SCAN", "starting_structure": "a calculated one from the Alexandria database"}, "values": {"magnetic_order": "ferromagnetic", "kind_of_order_is_decided_in_this_method": true, "net_moment_μB_per_formula_unit": 1.31, "magnetisation_T": 0.04, "site_moments_μB": {"Ba": 0.05, "Sr": 0.03, "Ag": 0.1, "In": 0.14}, "spin_polarisation_at_fermi_level_percent": -44, "list_of_orders": [{"order": "parallel spins", "energy_meV_per_magnetic_atom": 0}, {"order": "no moments", "energy_meV_per_magnetic_atom": 58}]}, "ground_state": {"method": "r²SCAN", "program": "dft", "energy_above_hull_meV_per_atom": 99}, "notes_on_the_results": {"notes": ["By their coarse meshes of k-points, the list's energies can be several meV off.", "The polarisation is averaged over about 0.1 eV, and is negative since it favours the minority spin.", "This is the lowest state found from six collinear starts. The list's distances and energies, per Ag, are from rougher runs with fewer k-points, on the structure relaxed from parallel spins. With the two compared states relaxed and with the full k-points, the best other state lies 48 meV per Ag higher. Most of the moment lies outside the spheres of the atoms that count as magnetic, so these energies aren't couplings between those atoms' spins."]}}